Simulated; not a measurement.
{"formula": "KGd(BH4)4", "space_group": "P2_1/c", "property": "effective masses", "method": {"name": "r²SCAN without spin–orbit coupling or phonons, as the bare bands' conductivity masses, averaged over each edge's carriers at 300 K", "program": "The DFT code and BoltzTraP2 26.3.1"}, "notes": ["A carrier's mass is the harmonic mean over directions.", "The distance to the next band is the least at one k-point, among the states within 0.1 eV of the edge.", "A density-of-states mass is that of one band with both spins which would hold as many carriers.", "Spin–orbit coupling on its heavy atoms can change the masses markedly.", "The moments are held in their order, which a real crystal may have lost at 300 K. Another order, even of nearly the same energy, can halve or double a heavy mass.", "Values are capped at 50 mₑ. A heavier mass is only rough, and the interpolation's noise can make it far too light.", "The remaining notes are on the crystal's structure and ground state.", "The gap in r²SCAN is typically 20 to 30% too narrow, by our tests.", "r²SCAN can choose the wrong magnetic order, or give one to a crystal that really has none."], "caution": "Some of these results are doubtful; see the notes after them.", "values": {"electron_mass_mₑ": "over 50", "electron_masses_by_direction_mₑ": {"along c": "over 50", "along b": "over 50", "normal to the bc plane": "over 50"}, "electron_density_of_states_mass_mₑ": 30, "effective_density_of_conduction_states_at_300_K_per_cm3": 4.2e+21, "conduction_bottom_at": "Γ", "distance_to_the_next_conduction_band_of_its_spin_eV": 0.0, "distance_to_the_conduction_bottom_of_the_other_spin_eV": 0.77, "hole_mass_mₑ": 1.8, "hole_masses_by_direction_mₑ": {"along b": 1.2, "along c": 1.4, "normal to the bc plane": 9.3}, "hole_density_of_states_mass_mₑ": 1.2, "effective_density_of_valence_states_at_300_K_per_cm3": 3.4e+19, "valence_top_at": "Γ", "distance_to_the_next_valence_band_of_its_spin_eV": 0.06, "distance_to_the_valence_top_of_the_other_spin_eV": 0.21}, "structure": {"cell": {"a": 8.562, "b": 6.861, "c": 8.269, "beta": 114.83}, "sites": [["K", "2a", 0, 0, 0], ["Gd", "2d", 0.5, 0, 0.5], ["B", "4e", 0.2232, 0.1943, 0.3591], ["B", "4e", 0.3333, 0.7085, 0.2451], ["H", "4e", 0.0917, 0.2828, 0.2808], ["H", "4e", 0.196, 0.4794, 0.8753], ["H", "4e", 0.182, 0.6848, 0.1553], ["H", "4e", 0.3103, 0.2557, 0.5092], ["H", "4e", 0.3139, 0.2027, 0.2769], ["H", "4e", 0.3648, 0.6972, 0.4046], ["H", "4e", 0.3831, 0.6344, 0.7125], ["H", "4e", 0.4181, 0.5764, 0.2219]], "relaxed_in": "r²SCAN", "starting_structure": "a calculated one from the Open Quantum Materials Database"}, "ground_state": {"method": "r²SCAN", "program": "dft", "energy_above_hull_meV_per_atom": 13, "magnetic_order": "ferromagnetic", "kind_of_order_is_decided_in_this_method": false}, "notes_on_the_results": {"notes": ["Electrons, whose edge lies at Γ: 150 mₑ along c, 270 along b and 5200 normal to the bc plane, with a harmonic mean of 290. Their density-of-states mass, that of one band with both spins which would hold as many carriers as all their valleys do, is 30.2 mₑ. At the edge's own wavevector, the next band of its spin lies 0.02 eV higher. Among the states within 0.1 eV of the edge, that vertical distance falls to zero. The other spin's edge lies about 0.77 eV higher.", "HSE06 puts a band edge in another valley, so the masses may differ from these.", "HSE06 puts the conduction bottom in the other spin, so the electrons' masses may differ from these.", "The conduction bottom is probably gadolinium's empty 4f level, as it chiefly was in 161 of the 162 similar crystals with such heavy electrons whose edges we analysed. The electrons' masses then depend strongly on where that level falls, and in one repeat a second code's was nearly three times as heavy.", "The remaining notes are on the crystal's structure and ground state.", "The crystal's relaxation moved far from the starting structure.", "The magnetic order is undecided, since the lowest states are too close to rank with confidence.", "The gap depends on the order: in r²SCAN and on the same k-points, another state, with opposed spins and no net moment, has a gap that is 0.11 eV wider."], "on_the_method": {"known_error": "We have no test on magnets or on bands as narrow as its electrons', whose masses depend strongly on the functional, and whose real carriers often hop as small polarons."}}, "run_times": {"this_property": ["r²SCAN single point with band energies, 6 runs (44 atoms, 90 k-points, spin-polarised): from 18 s (bands at 1 k-point) to 96 s (bands at 262 k-points) on 16 vCPUs (Intel Xeon), summing to 5.9 min.", "BoltzTraP2, band interpolation and Boltzmann transport (44 atoms, 23 bands, 539 irreducible k-points): 8 s on 4 vCPUs (AMD EPYC).", "Together these used 95 vCPU-minutes."]}}